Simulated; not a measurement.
{"formula": "Al4Sb3As", "space_group": "P-43m", "property": "point defect", "of": {"defect": "As vacancy"}, "method": {"name": "DD-RSH-CAM supercell at one k-point, with the atoms relaxed from where r²SCAN+rVV10 left them after a search in PBEsol, and corrected for its size, with r²SCAN+rVV10's changes of energy in a larger supercell of 96 atoms", "program": "Our DFT code for the hybrid's energies, with VASP 6.6.1 for the search and the defect's orbitals, our DFT code for the band gap and the permittivities, and pydefect 0.10.1 for the correction", "known_error": "Seven anion vacancies' levels were 0.2 eV from measured ones on average; those tests had no larger supercell and no relaxation in the hybrid. Those checks against measurement, and any on this hybrid's levels in the notes, took its energies from VASP, and weren't repeated with our DFT code's, which are used here."}, "notes": ["Charges from +3 to −3 were calculated, in a supercell of 48 atoms whose images lie 10.5 Å apart. There, at one mean-value k-point, away from Γ, VASP relaxed 19 defect structures with PBEsol, and then, with r²SCAN+rVV10, the best at each charge that the defect held. A relaxation stops, often at its first step in the second functional, once it is predicted to gain under 4 meV more in the first or 8 meV in the second, and that gain is counted. One that runs out of steps may have up to 50 meV left. The size correction (after Kumagai and Oba) uses a static permittivity of 11.3.", "The remaining notes are on the crystal's structure and ground state.", "Without spin–orbit coupling, a narrow gap in r²SCAN+rVV10 of a compound of Sb, Te, Hg or Tl can be too wide as well as too narrow.", "With spin–orbit coupling a gap in r²SCAN+rVV10 is usually too narrow, so it needn't be nearer the real one than the gap without."], "caution": "Some of these results are doubtful; see the notes after them.", "values": {"host_band_gap_eV": 1.48, "stable_charges": null, "transition_levels": [{"charges": "+3/+1", "above_valence_band_eV": 0.15, "below_conduction_band_eV": 1.33}, {"charges": "+1/-1", "above_valence_band_eV": null, "below_conduction_band_eV": null}]}, "structure": {"cell": {"a": 6.035}, "sites": [["Al", "4e", 0.2402, 0.2402, 0.2402], ["Sb", "3c", 0, 0.5, 0.5], ["As", "1a", 0, 0, 0]], "relaxed_in": "r²SCAN+rVV10", "starting_structure": "an ordered model of a disordered alloy, made by putting other elements into a structure from the Materials Project or the Crystallography Open Database and relaxing it with the learned potential PET-OMat"}, "ground_state": {"method": "r²SCAN+rVV10", "program": "our DFT code", "energy_above_hull_meV_per_atom": 25, "magnetic_order": "none"}, "notes_on_the_results": {"notes": ["VASP then relaxed the perfect cell and seven of the defect's structures in DD-RSH-CAM, on the same lattice but without dispersion forces. The perfect cell's atoms hardly moved. The valence-band top is the perfect cell's highest level, moved by r²SCAN's step from its k-point to the true top, and the gap of 1.5 eV is DD-RSH-CAM's by our DFT code. These values leave out spin–orbit coupling, which narrows the ground state's gap by 0.18 eV. DD-RSH-CAM's share of exact exchange falls from 100% at short range to 10% at long range, which is the inverse of the crystal's electronic permittivity, and is half way between at 0.4 Å. Our DFT code then relaxed each of VASP's DD-RSH-CAM supercells further, with its own PAW files, starting from VASP's spins, and sought no other spin. The hybrid's structures, energies and forces, the potentials for its size corrections and the perfect cell's moves, gain and levels are all our DFT code's. VASP's runs give only the shapes and heights of the defect's orbitals, which decide whether a state counts, and the atoms' shares of the spin.", "With r²SCAN+rVV10, VASP also relaxed the states that are stable or nearly so in a larger supercell, of 96 atoms whose images lie 14.8 Å apart, and corrected them likewise. That changed their energies by −0.11 eV at +3, −0.09 eV at +2, −0.08 eV at +1, −0.09 eV at 0, −0.01 eV at −1, −0.04 eV at −2 and −0.02 eV at −3. DD-RSH-CAM wasn't run in that cell, and its energies at those charges are given the same changes.", "The level (+3/+1) lies 0.15 eV above the valence-band top and 1.33 eV below the conduction-band bottom. It takes more than one electron at once (negative U), and there the charge +2 lies 0.25 eV higher.", "At a charge of +3, its 4 nearest Al (at first 2.51 Å away) move about 0.8 Å outwards. At a charge of +1, its 4 nearest Al (at first 2.51 Å away) move by up to 0.7 Å outwards and 0.4 Å inwards. At a charge of −1, its 4 nearest Al (at first 2.51 Å away) move about 0.35 Å inwards.", "At a charge of −3 it can rearrange, but the best such structure that was found misses being stable by 0.24 eV where it comes nearest: its 4 nearest Al (at first 2.51 Å away) move about 0.6 Å inwards.", "That near the valence-band top, and at so high a charge, (+3/+1) may not lie in the gap at all, given the error of the correction for the cell's size.", "Separate calculations, on this crystal or similar ones, suggest that, at a charge of 0, the vacancy may have a lower structure than this search found, in which an atom of another element has left its own site for the empty one. So the values that this is estimated to change most aren't given, and others may be off by some tenths of an eV. The other values and notes are for the structures that were found, which may persist behind a barrier that wasn't calculated."]}, "run_times": {"this_property": ["Our DFT code, r²SCAN DFPT permittivity and Born charges with their ground state (8 atoms, 5×5×5 k-mesh, 5×5×5 k-mesh for the density and further k-points of its own for the field's response): 13 s on 16 vCPUs (AMD EPYC).", "Our DFT code, RPA@r²SCAN dielectric matrix at one q-point with its ground state (8 atoms, 4 k-points, 917 empty bands, 150 eV screening cutoff): 12 s on 16 vCPUs (AMD EPYC).", "Our DFT code, DD-RSH-CAM single point (8 atoms, 5×5×5 k-mesh): 19 s on 16 vCPUs (AMD EPYC).", "Our DFT code, DD-RSH-CAM's screened stand-in single point with band energies (8 atoms, 5×5×5 k-mesh, bands at 1 k-point): 40 s on 16 vCPUs (AMD EPYC).", "Our DFT code, r²SCAN single point, 2 runs (8 atoms): 6 s (54 k-points) and 7 s (256 k-points) on 4 vCPUs (AMD EPYC).", "Our DFT code, r²SCAN single point with band energies, 3 runs (8 atoms): from 5 s (54 k-points, bands at 4 k-points) to 6 s (5×5×5 k-mesh, bands at 4 k-points) on 4 vCPUs (AMD EPYC), summing to 17 s.", "Our DFT code, HSE06 single point with band energies (8 atoms, 5×5×5 k-mesh, bands at 1 k-point): 32 s on 16 vCPUs (AMD EPYC).", "Our DFT code, r²SCAN DFPT Γ-point phonons, permittivity and Born charges with their ground state (8 atoms, 5×5×5 k-mesh, 5×5×5 k-mesh for the density and further k-points of its own for the field's response): 25 s on 16 vCPUs (AMD EPYC).", "pydefect, finite-size charge corrections, 42 runs: 2 to 3 s each on 4 vCPUs, summing to 89 s.", "Our DFT code, DD-RSH-CAM single point of a supercell, 2 runs (1 k-point): 2.3 min (47 atoms) and 3.3 min (48 atoms) on 4 vCPUs (Intel Xeon).", "Our DFT code, DD-RSH-CAM further relaxation of a supercell's atoms, 8 runs (1 k-point): from 2.5 min (47 atoms, 3 steps) to 14 min (47 atoms, spin-polarised, 3 steps) on 4 vCPUs (Intel Xeon), summing to 46 min.", "Its runs, timed or not, include those on the perfect crystal, and the semilocal search for the defect's structures."]}}